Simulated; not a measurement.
{"formula": "YInS2", "space_group": "R3m", "property": "electronic permittivity and Born charges", "method": {"name": "HSE06 perturbation theory, with the ions held, on the structure from r²SCAN+rVV10", "program": "dft", "known_error": "In our tests of HSE06 on 19 crystals without moments, the electronic permittivity was typically 2% from the measured one, and at worst 35% too low."}, "notes": ["The indices and the reflectance, at normal incidence, hold well below the gap and above the vibrations, and the polarisability is by Clausius and Mossotti's relation. A single permittivity is a mean over directions, and the single index and the reflectance follow from the mean electronic permittivity. The principal indices are listed lowest first, and the birefringence is their spread.", "Tensors have x along a and y in the plane of a and b, and a Born tensor is that of the atom at its site's listed position, with a row for each direction of the field. An element's sites are numbered in the structure's order.", "The structure's stability wasn't tested in HSE06."], "caution": "Some of these results are doubtful; see the notes after them.", "values": {"electronic_permittivity": 7.53, "refractive_index": 2.74, "principal_refractive_indices": [2.687, 2.687, 2.855], "birefringence": 0.168, "reflectance_below_the_gap": 0.217, "electronic_polarisability_Å3_per_formula_unit": 16.7, "electronic_permittivity_tensor": [[7.22, 0, 0], [0, 7.22, 0], [0, 0, 8.15]], "born_charges_e": [{"site": "Y", "mean": 3.88, "tensor": [[4.06, 0, 0], [0, 4.06, 0], [0, 0, 3.53]]}, {"site": "In", "mean": 2.36, "tensor": [[1.85, 0, 0], [0, 1.85, 0], [0, 0, 3.37]]}, {"site": "S1", "mean": -3.09, "tensor": [[-2.89, 0, 0], [0, -2.89, 0], [0, 0, -3.49]]}, {"site": "S2", "mean": -3.15, "tensor": [[-3.02, 0, 0], [0, -3.02, 0], [0, 0, -3.41]]}]}, "structure": {"cell": {"a": 3.946, "c": 22.658}, "sites": [["Y", "3a", 0, 0, 0], ["In", "3a", 0, 0, 0.1708], ["S", "3a", 0, 0, 0.3986], ["S", "3a", 0, 0, 0.5976]], "relaxed_in": "r²SCAN+rVV10", "starting_structure": "a calculated one from the Alexandria database"}, "ground_state": {"method": "r²SCAN+rVV10", "program": "dft", "energy_above_hull_meV_per_atom": 84, "magnetic_order": "none"}, "notes_on_the_results": {"notes": ["Those differ slightly, which adds to the error of any difference between the runs, and can by itself fail a check.", "The field's first k-mesh was too coarse, so HSE06's response is from a finer one.", "Where the gap without exact exchange is narrow or closed, as it is here, HSE06's electronic permittivity can be far off.", "The remaining notes are on the crystal's structure and ground state.", "Another structure of this formula, one built by analogy with a form of TlYS₂, in space group R-3m, lies 19 meV per atom below the crystal.", "At its size, the gap in r²SCAN+rVV10 is typically 20 to 40% too narrow, by our tests, and can be under half the real one."]}, "run_times": {"this_property": ["HSE06 single point (4 atoms, 49 k-points): 6 s on 16 vCPUs (Intel Xeon).", "HSE06 DFPT permittivity and Born charges with their ground state (4 atoms, 49 k-points): 5.3 min on 16 vCPUs (Intel Xeon).", "r²SCAN DFPT permittivity and Born charges with their ground state (4 atoms, 49 k-points): 68 s on 4 vCPUs (Intel Xeon).", "r²SCAN DFPT permittivity and Born charges with their ground state (4 atoms, 196 k-points, further k-points of its own for the field's response): 68 s on 4 vCPUs (Intel Xeon).", "HSE06 DFPT permittivity and Born charges with their ground state (4 atoms, 196 k-points, further k-points of its own for the field's response): 31 s on 32 vCPUs (Intel Xeon).", "Together these used 1.9 vCPU-hours."]}}